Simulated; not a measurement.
{"formula": "CuF", "space_group": "F-43m", "property": "relaxed structure and ground state", "method": {"name": "PBE", "program": "VASP 6.6.1", "in_general": "The crystal is relaxed with density functional theory in VASP, a plane-wave PAW code, using PBE, a GGA functional, with spin. DFT starts from a learned potential's guess (PET-MAD or PET-OMat) where that lies near the starting structure, and from the starting structure too where the guess goes far. A few collinear magnetic orders are tried wherever a moment survives, and the relaxation keeps the starting symmetry unless such an order lowers it. All this is at 0 K, for perfectly ordered crystals, without zero-point energy, spin–orbit coupling, a Hubbard U or long-range dispersion forces. VASP gives the energies, forces and stresses, and our own optimiser moves the atoms and the cell, with the stress corrected for the finite cutoff.", "caveats": ["The ground state's runs didn't search the filling of the open d or f shell, so a state of lower energy, perhaps with a gap, may have been missed.", "This zinc-blende CuF rests on an early report, and its existence is doubted."]}, "caution": "Some of these results are doubtful; see the notes after them.", "structure": {"cell": {"a": 4.88}, "sites": [["Cu", "4a", 0, 0, 0], ["F", "4c", 0.25, 0.25, 0.25]], "relaxed_in": "PBE", "starting_structure": "a calculated one from the Materials Project", "before_relaxation": {"space_group": "F-43m", "cell": {"a": 4.847}, "sites": [["Cu", "4a", 0, 0, 0], ["F", "4c", 0.25, 0.25, 0.25]]}}, "values": {"volume_Å3_per_atom": 14.52, "density_g_per_cm3": 4.72, "formation_energy_eV_per_atom": -0.776, "band_gap_eV": 0.0, "magnetic_order": "ferromagnetic", "net_spin_moment_μB_per_formula_unit": 0.07, "largest_atomic_spin_moment_μB": 0.06}, "notes_on_the_results": {"notes": ["Relaxed CuF: space group F-43m, 2 atoms in the primitive cell, 14.52 Å³ per atom, 4.72 g/cm³", "Neighbours: Cu has 4 F at 2.11 Å [CuF₄ tetrahedron]. F has 4 Cu at 2.11 Å. The shortest Cu–Cu distance is 3.45 Å.", "Formation energy: −0.776 eV per atom, from fcc Cu (space group Fm-3m) and F₂ molecules.", "Magnetism: undecided, since the lowest states are too close to rank with confidence. The results here are for one of them, which is ferromagnetic, with a net moment of 0.07 μB per formula unit (μ₀M = 0.026 T). The moments within atomic spheres, whose radii are about 0.4 of each atom's shortest bond and so grow with it, are Cu 0.06 μB.", "This is the lowest state found from four collinear starts. With each relaxed and with the full k-points, the best other state, which has no moments, lies 0.3 meV per Cu higher.", "Band gap (PBE): none, so it is a metal. The density of states at the Fermi level, averaged over about 0.1 eV, is 0.79 per eV per atom. Its spin polarisation is 45%, in favour of the minority spin."]}, "run_times": {"this_calculation": ["The learned potential PET-MAD, first guess at the structure, which DFT may not use (2 atoms): 13 s on 4 vCPUs (Intel Xeon).", "VASP, PBE single point, 6 runs (light settings): from 4 s (2 atoms, 432 k-points) to 15 s (4 atoms, 256 k-points, spin-polarised) on 16 vCPUs, summing to 52 s.", "The learned potential PET-OMat, finite-difference Hessian to precondition DFT's relaxation, 4 runs (2 atoms): 7 to 10 s each on 4 vCPUs (Intel Xeon), summing to 35 s.", "VASP, PBE relaxation, 4 runs (2 atoms): from 16 s (16×16×16 k-mesh, 2 steps) to 31 s (16×16×16 k-mesh, spin-polarised, 2 steps) on 16 vCPUs (AMD EPYC), summing to 1.8 min.", "VASP, PBE single point with band energies (2 atoms, 16×16×16 k-mesh, bands at 132 k-points, spin-polarised): 26 s on 16 vCPUs (AMD EPYC).", "Together these used 53 vCPU-minutes."]}}